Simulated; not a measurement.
{"formula": "PtZnAl2", "space_group": "Cmcm", "property": "relaxed structure and formation energy", "method": {"name": "r²SCAN", "program": "dft", "known_error": "On alloys and other crystals with few anions or none in our tests, it missed measured formation enthalpies by 0.05 eV per atom and volumes by 1.5% on average. Its competing phases and elements may have used any of our builds. Put on one zero, their energies agreed within 0.13 meV per atom in nine of ten, but about one magnetic run in fifty ended in another state."}, "notes": ["A learned potential took the relaxation's first steps, and DFT finished it. No distortion of lower symmetry was looked for, except any that an order of spins or orbitals brings, so the crystal may be unstable against one.", "The values with spin–orbit coupling rest on a further run, with no atom moved. All the others leave it out.", "The hull is built from a list of measured and predicted phases of these elements, in the same method. Most of those were relaxed by a learned potential and then loosely by DFT, which in a few left the potential's cell as it was.", "In our tests the cohesive energies of 22 transition metals missed by 0.4 eV per atom on average, and a compound carries its elements' errors in proportion.", "The states at the Fermi level are averaged over about 0.1 eV.", "The formation energy is relative to fcc Pt, hcp Zn and fcc Al.", "Our list of phases has no other structure of this formula, so none was compared."], "structure": {"cell": {"a": 3.244, "b": 9.488, "c": 8.109}, "sites": [["Pt", "4c", 0, 0.2383, 0.25], ["Zn", "4c", 0, 0.9604, 0.25], ["Al", "8f", 0, 0.3641, 0.5377]], "relaxed_in": "r²SCAN", "before_relaxation": {"source": "a calculated one from the Alexandria database", "space_group": "Cmcm", "cell": {"a": 3.354, "b": 9.5, "c": 8.085}, "sites": [["Pt", "4c", 0, 0.2365, 0.25], ["Zn", "4c", 0, 0.9576, 0.25], ["Al", "8f", 0, 0.364, 0.5394]]}}, "values": {"formation_energy_eV_per_atom": -0.599, "energy_above_hull_meV_per_atom": 126, "cohesive_energy_eV_per_atom": 4.18, "band_gap_eV": 0.0, "states_at_fermi_level_per_eV_per_atom": 0.22, "unenhanced_sommerfeld_coefficient_mJ_per_K2_per_mol_of_atoms": 0.52, "density_g_per_cm3": 8.37, "volume_Å3_per_atom": 15.6, "magnetic_order": "none", "formation_energy_with_spin_orbit_eV_per_atom": -0.589, "band_gap_with_spin_orbit_eV": 0.0, "states_at_fermi_level_with_spin_orbit_per_eV_per_atom": 0.22, "dimensions_of_bonding": 3, "is_polar": false, "nearest_neighbours_Å": {"Pt–Al": 2.56, "Pt–Zn": 2.64}, "neighbours": {"Pt": "6 Al (4 at 2.56 and 2 at 2.62 Å) and 3 Zn (1 at 2.64 and 2 at 2.66 Å)", "Zn": "3 Pt (1 at 2.64 and 2 at 2.66 Å), 8 Al (4 at 2.89 and 4 at 2.98 Å) and 2 Zn at 3.24 Å", "Al": "3 Pt (2 at 2.56 and 1 at 2.62 Å), 5 Al (1 at 2.65, 2 at 2.77 and 2 at 3.24 Å) and 4 Zn (2 at 2.89 and 2 at 2.98 Å)"}, "shortest_distances_of_other_pairs_Å": {"Pt–Pt": 3.24}, "lowest_mixture_of_other_formulas": [{"formula": "PtAl2", "space_group": "Fm-3m", "share_of_atoms": 0.75, "formation_energy_eV_per_atom": -0.966, "structure_is_from": "the Materials Project"}, {"formula": "Zn", "share_of_atoms": 0.25}], "energy_above_that_mixture_meV_per_atom": 126}, "notes_on_the_results": {"notes": ["No lower state came from starting with parallel spins."]}, "run_times": {"relaxation_and_ground_state": ["The learned potential PET-MAD, first guess at the structure, which DFT may not use (8 atoms): 12 s on 4 vCPUs (AMD EPYC).", "r²SCAN single point, 5 runs (8 atoms): from 9 s (80 k-points, spin-polarised) to 21 s (288 k-points, spin-polarised, light settings) on 4 vCPUs (Intel Xeon), summing to 80 s.", "r²SCAN relaxation, 2 runs (8 atoms, 6 steps): 9 s (800 k-points) and 17 s (288 k-points) on 16 vCPUs.", "r²SCAN single point with band energies (8 atoms, 432 k-points, bands at 292 k-points): 9 s on 16 vCPUs (AMD EPYC).", "r²SCAN single point with density of states (8 atoms, 162 k-points, 1,296-point k-mesh for the density of states): 12 s on 4 vCPUs (Intel Xeon).", "r²SCAN+SOC single point with density of states (8 atoms, 162 k-points, 1,296-point k-mesh for the density of states): 21 s on 16 vCPUs (Intel Xeon).", "Together these used 22 vCPU-minutes."]}}